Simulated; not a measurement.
{"formula": "TlAg2RhCl8", "space_group": "P2/m", "property": "electric field gradients and quadrupole couplings", "method": {"name": "r²SCAN+rVV10", "program": "dft", "known_error": "In our tests on 74 crystals, 83 quadrupole couplings of various elements lay typically 10% from the measured ones, and within 25% four times in five, though small ones can be far off."}, "notes": ["The gradients are for atoms at rest. Vzz is the tensor's principal value of largest size. A coupling is the size of eQVzz/h, for the isotope's tabulated quadrupole moment Q (Stone, IAEA, INDC(NDS)-0833, 2021). A site's number counts its element's sites in the structure's order.", "Spin–orbit coupling is left out, which can move the gradients at and beside Tl. In our tests it moved some heavy elements' by next to nothing, and Bi's in Bi₂Se₃ by over half.", "We haven't compared a gradient at Tl with measurement, so the known error doesn't cover it.", "The remaining notes are on the crystal's structure and ground state.", "r²SCAN+rVV10 puts Cu's and Ag's filled d levels too high, so such a compound's gap is typically 1 to 2 eV too narrow, and can close."], "caution": "The crystal's structure or ground state is in some doubt; see the notes after the results.", "values": {"sites": {"Tl": {"Vzz_1e21_V_per_m2": 19.9, "asymmetry": 0.69}, "Ag": {"Vzz_1e21_V_per_m2": 5.47, "asymmetry": 0.8}, "Rh": {"Vzz_1e21_V_per_m2": -6.73, "asymmetry": 0.04}, "Cl1": {"Vzz_1e21_V_per_m2": 17.1, "asymmetry": 0.43, "Vzz_axis": "towards a neighbouring Tl", "isotope": "35Cl", "quadrupole_coupling_size_MHz": 33.8, "highest_NQR_line_MHz": 17.4}, "Cl2": {"Vzz_1e21_V_per_m2": 21.9, "asymmetry": 0.38, "Vzz_axis": "towards a neighbouring Rh", "isotope": "35Cl", "quadrupole_coupling_size_MHz": 43.2, "highest_NQR_line_MHz": 22.1}, "Cl3": {"Vzz_1e21_V_per_m2": -18.6, "asymmetry": 0.65, "Vzz_axis": "at 88° to its shortest bond (to Rh)", "isotope": "35Cl", "quadrupole_coupling_size_MHz": 36.8, "highest_NQR_line_MHz": 19.7}}}, "structure": {"cell": {"a": 5.925, "b": 7.628, "c": 6.215, "beta": 92.55}, "sites": [["Tl", "1a", 0, 0, 0], ["Ag", "2l", 0.5, 0.2652, 0.5], ["Rh", "1b", 0, 0.5, 0], ["Cl", "2m", 0.2601, 0, 0.3392], ["Cl", "2n", 0.232, 0.5, 0.319], ["Cl", "4o", 0.2248, 0.2798, 0.855]], "relaxed_in": "r²SCAN+rVV10", "starting_structure": "a calculated one from the Alexandria database"}, "ground_state": {"method": "r²SCAN+rVV10", "program": "dft", "energy_above_hull_meV_per_atom": 30, "magnetic_order": "none"}, "notes_on_the_results": {"notes": ["By Löwdin's projections, Cl1's p orbital along the axis of Vzz holds 1.63 electrons, and the two across it 1.91 each on average; Cl2's p orbital along the axis of Vzz holds 1.59 electrons, and the two across it 1.93 each on average; Cl3's p orbital along the axis of Vzz holds 1.97 electrons, and the two across it 1.68 each on average. These counts move charge from anions to cations, so they compare only between sites with like neighbours, and to about 0.03 electron. In our tests such counts followed large changes of a gradient, but not always those of about 10%.", "The remaining notes are on the crystal's structure and ground state.", "The crystal's strongest bonds, judged by their lengths, formed layers before its relaxation, and now form a three-dimensional network."]}, "run_times": {"this_property": ["r²SCAN+rVV10 single point with electric field gradients (12 atoms, 144 k-points): 13 s on 16 vCPUs (Intel Xeon).", "r²SCAN+rVV10 single point (12 atoms, 144 k-points): 13 s on 16 vCPUs (Intel Xeon).", "Together these used 6.9 vCPU-minutes."]}}